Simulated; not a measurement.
{"formula": "Sc4CoIn3", "space_group": "P4/mmm", "property": "plasma frequency and Fermi velocity", "method": {"name": "r²SCAN", "program": "The DFT code and BoltzTraP2 26.3.1", "known_error": "In our tests on 28 metals, its plasma frequencies missed the measured ones by 13% in the median and were mostly too high, most of all in the magnets Fe and FeSn, at 1.7 and 2.6 times the measured."}, "notes": ["BoltzTraP2 interpolated the bands from 308 irreducible k-points. The sums over the Fermi surface are at 300 K, without spin–orbit coupling. The plasma frequency is Drude's, unscreened. All electrons are taken to have one mean free path λ, which isn't calculated. Correlations that make electrons heavier are left out.", "These are the figures of the magnetic order that is given, and can change much with that order.", "The remaining notes are on the crystal's structure and ground state.", "r²SCAN puts the magnetic metals Cr, Fe and Co too low in energy beside many of their compounds, so one that has been made can seem unstable, most of all where that element is among its competing phases.", "r²SCAN can give a metal moments that are too large, or that the real one lacks, and can choose the wrong order."], "values": {"plasma_frequency_eV": 3.79, "rms_fermi_velocity_1e5_m_per_s": 5.48, "resistivity_times_mean_free_path_1e-16_ohm_m2": 20.9, "lowest_plasma_frequency_eV": 2.58, "highest_plasma_frequency_eV": 4.27, "resistivity_times_mean_free_path_along_best_axis_1e-16_ohm_m2": 16.4, "resistivity_times_mean_free_path_along_worst_axis_1e-16_ohm_m2": 46.7, "spin_polarisation_of_current_percent": 42}, "structure": {"cell": {"a": 3.265, "c": 15.555}, "sites": [["Sc", "2g", 0, 0, 0.0964], ["Sc", "2g", 0, 0, 0.3647], ["Co", "1c", 0.5, 0.5, 0], ["In", "1d", 0.5, 0.5, 0.5], ["In", "2h", 0.5, 0.5, 0.231]], "relaxed_in": "r²SCAN", "starting_structure": "a calculated one from the Alexandria database"}, "ground_state": {"method": "r²SCAN", "program": "dft", "energy_above_hull_meV_per_atom": 1, "magnetic_order": "ferrimagnetic"}, "notes_on_the_results": {"notes": ["The plasma frequency is 4.27 eV in the ab plane and 2.58 along c, with a root mean square of 3.79.", "The resistivity times λ is 16.4 × 10⁻¹⁶ Ω m² in the ab plane and 46.7 along c, with a harmonic mean of 20.9.", "The mean plasma frequency is 3.19 eV for the majority spin and 2.05 eV for the minority spin, which add in squares. In these sums the two spins have 0.16 and 0.22 states per eV and atom, with root-mean-square velocities of 7.10 and 3.90 × 10⁵ m/s. With one relaxation time, the current's spin polarisation is 42%, in favour of the majority spin."]}, "run_times": {"this_property": ["r²SCAN single point with band energies, 5 runs (8 atoms, 512 k-points, spin-polarised): from 11 s (bands at 57 k-points) to 22 s (bands at 320 k-points) on 16 vCPUs (AMD EPYC), summing to 86 s.", "BoltzTraP2, band interpolation and Boltzmann transport, 3 runs (8 atoms, 13 bands): from 10 s (57 irreducible k-points) to 14 s (308 irreducible k-points) on 4 vCPUs (AMD EPYC), summing to 36 s.", "Together these used 25 vCPU-minutes."]}}